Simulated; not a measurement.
{"formula": "Sr3LaCr2O8", "space_group": "Amm2", "property": "relaxed structure and formation energy", "method": {"name": "r²SCAN+U (U = 1 eV on Cr)", "program": "dft", "known_error": "On oxides and halides with a U in our tests, it missed measured formation enthalpies by 0.03 eV per atom and volumes by 1% on average. Its competing phases and elements may have used any of our builds. Put on one zero, their energies agreed within 0.13 meV per atom in nine of ten, but about one magnetic run in fifty ended in another state."}, "notes": ["A learned potential took the relaxation's first steps, and DFT finished it. No distortion of lower symmetry was looked for, except any that an order of spins or orbitals brings, so the crystal may be unstable against one.", "The hull is built from a list of measured and predicted phases of these elements, in the same method. Most of those were relaxed by a learned potential and then loosely by DFT, which in a few left the potential's cell as it was.", "The energies of the metals with a U, and of O₂, F₂ and Cl₂, each have a shift that is fitted to measured formation enthalpies.", "A label such as Sr1 counts that element's sites, in the structure's order.", "The formation energy is relative to fcc Sr (ferromagnetic in r²SCAN, unlike the real metal; the moments lower that metal by about 8 meV per Sr atom), double hcp La, Cr's fitted energy and O₂'s fitted energy.", "Our list of phases has no other structure of this formula, so none was compared.", "Its gap is called direct or indirect in the zone of the magnetic cell, which is twice as large as the crystal's primitive cell and folds its bands.", "In our tests on oxides, the gap in r²SCAN with a U missed measured ones by 0.5 eV on average, and was about as often too wide as too narrow.", "r²SCAN+U can choose the wrong magnetic order, or give one to a crystal that really has none."], "caution": "Some of these results are doubtful; see the notes after them.", "values": {"formation_energy_eV_per_atom": -2.993, "energy_above_hull_meV_per_atom": 0, "band_gap_eV": 0.33, "gap_is_direct": false, "least_direct_gap_eV": 0.61, "density_g_per_cm3": 5.75, "volume_Å3_per_atom": 13.07, "magnetic_order": "antiferromagnetic", "kind_of_order_is_decided_in_this_method": true, "net_moment_μB_per_formula_unit": 0.0, "dimensions_of_bonding": 3, "is_polar": true, "nearest_neighbours_Å": {"Cr–O": 1.88, "La–O": 2.38, "Sr–O": 2.46}, "neighbours": {"Sr1, Sr2 and Sr3": "9 O at 2.46 to 2.71 Å", "La": "9 O at 2.38 to 2.71 Å", "Cr1": "6 O (4 at 1.88, 1 at 1.97 and 1 at 2.06 Å) [CrO₆ octahedron]", "Cr2": "6 O (4 at 1.93, 1 at 2.02 and 1 at 2.09 Å) [CrO₆ octahedron]", "O1": "1 Cr at 1.97 Å and 5 Sr (1 at 2.46, 2 at 2.70 and 2 at 2.71 Å)", "O2 and O3": "1 Cr at 2.02 to 2.06 Å, 3 Sr at 2.46 to 2.71 Å and 2 La at 2.70 to 2.71 Å", "O4": "1 Cr at 2.09 Å, 1 La at 2.38 Å and 4 Sr at 2.71 Å", "O5": "2 Cr at 1.88 and 1.93 Å (177° apart), 1 La at 2.59 Å and 3 Sr (1 at 2.64, 1 at 2.65 and 1 at 2.66 Å)"}, "shortest_distances_of_other_pairs_Å": {"Sr–Cr": 3.23, "La–Cr": 3.26, "Sr–La": 3.63, "Sr–Sr": 3.63, "Cr–Cr": 3.81}, "lowest_mixture_of_other_formulas": [{"formula": "Sr2CrO4", "space_group": "Pna2_1", "share_of_atoms": 0.5, "formation_energy_eV_per_atom": -2.801, "structure_is_from": "the Materials Project"}, {"formula": "SrLaCrO4", "space_group": "C2/m", "share_of_atoms": 0.5, "formation_energy_eV_per_atom": -3.182, "structure_is_from": "our own calculations"}], "energy_above_that_mixture_meV_per_atom": -1}, "structure": {"cell": {"a": 5.384, "b": 5.399, "c": 12.587}, "sites": [["Sr", "2a", 0, 0, 0], ["Sr", "2a", 0, 0, 0.2888], ["Sr", "2b", 0.5, 0, 0.4977], ["La", "2b", 0.5, 0, 0.7863], ["Cr", "2a", 0, 0, 0.6409], ["Cr", "2b", 0.5, 0, 0.1414], ["O", "2a", 0, 0, 0.4845], ["O", "2a", 0, 0, 0.8045], ["O", "2b", 0.5, 0, 0.3023], ["O", "2b", 0.5, 0, 0.9755], ["O", "8f", 0.2492, 0.2441, 0.6452]], "relaxed_in": "r²SCAN+U (U = 1 eV on Cr)", "before_relaxation": {"source": "a guess, made by putting other elements into another crystal's structure, and relaxing or resizing it with learned potentials", "space_group": "Amm2", "cell": {"a": 5.393, "b": 5.406, "c": 12.515}, "sites": [["Sr", "2a", 0, 0, 0], ["Sr", "2a", 0, 0, 0.2885], ["Sr", "2b", 0.5, 0, 0.4981], ["La", "2b", 0.5, 0, 0.7859], ["Cr", "2a", 0, 0, 0.6404], ["Cr", "2b", 0.5, 0, 0.1416], ["O", "2a", 0, 0, 0.4851], ["O", "2a", 0, 0, 0.8039], ["O", "2b", 0.5, 0, 0.3022], ["O", "2b", 0.5, 0, 0.9761], ["O", "8f", 0.2515, 0.2453, 0.6452]]}}, "notes_on_the_results": {"notes": ["Through its 9 O, Sr1 shares faces with 5 Sr and 4 Cr, edges with 2 Sr and 2 La, and corners with 4 Sr, 4 La and 1 Cr. Through its 9 O, Sr2 shares faces with 1 Sr, 4 La and 4 Cr, edges with 4 Sr, and corners with 8 Sr and 1 Cr. Through its 9 O, Sr3 shares faces with 4 Sr, 1 La and 4 Cr, edges with 2 Sr and 2 La, and corners with 8 Sr and 1 Cr. Through its 9 O, La shares faces with 5 Sr and 4 Cr, edges with 4 Sr, and corners with 4 Sr, 4 La and 1 Cr. Through its 6 O, Cr1 shares faces with 6 Sr and 2 La, and corners with 2 Sr and 4 Cr (Cr–O–Cr 177°). Through its 6 O, Cr2 shares faces with 6 Sr and 2 La, and corners with 1 Sr, 1 La and 4 Cr (Cr–O–Cr 177°).", "The relaxed crystal is itself among the listed phases, one built by analogy with a form of Sr₃LaMn₂O₈.", "Occupations of the d shells' natural orbitals, out of 1 for each spin, with U = 1 eV on Cr: Cr1, majority 0.98 × 2, 0.44, 0.39, 0.36 and minority 0.31 × 2, 0.21, 0.16, 0.15; Cr2, majority 0.98 × 2, 0.89, 0.32, 0.31 and minority 0.25 × 2, 0.13, 0.12, 0.11.", "The electrons with a U may settle in several states, and this is the lowest that a search found in this cell."]}, "run_times": {"relaxation_and_ground_state": ["The learned potential PET-OMat, first guess at the structure, which DFT may not use (14 atoms): 9 s on 4 vCPUs (Intel Xeon).", "r²SCAN+U single point, 14 runs: from 11 s (14 atoms, 64 k-points, light settings) to 54 s (14 atoms, 75 k-points, spin-polarised) on 4 vCPUs (AMD EPYC), summing to 6.5 min.", "r²SCAN+U single point, 16 runs (spin-polarised): from 14 s (28 atoms, 36 k-points, light settings) to 55 s (28 atoms, 120 k-points) on 16 vCPUs (AMD EPYC), summing to 5.6 min.", "r²SCAN+U search for the lowest filling of the orbitals, 2 runs (spin-polarised, light settings): 50 s (28 atoms, 12 k-points) and 4.4 min (14 atoms, 3×3×3 k-mesh) on 4 vCPUs (AMD EPYC).", "r²SCAN+U single point, 2 runs (14 atoms, 75 k-points, spin-polarised): 51 to 52 s each on 4 vCPUs (AMD EPYC).", "r²SCAN+U relaxation, 3 runs (spin-polarised, 6 steps): from 22 s (14 atoms, 120 k-points) to 59 s (28 atoms, 60 k-points) on 16 vCPUs (AMD EPYC), summing to 1.8 min.", "r²SCAN+U single point with band energies, 2 runs (28 atoms, 120 k-points, spin-polarised): 2.3 min (bands at 104 k-points) and 2.8 min (bands at 197 k-points) on 16 vCPUs (AMD EPYC).", "Together these used 4.2 vCPU-hours."]}}